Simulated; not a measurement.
{"formula": "Ag2Cd3(P2O7)2", "space_group": "P-1", "property": "relaxed structure and formation energy", "method": {"name": "r²SCAN", "program": "dft", "known_error": "On oxides and halides in our tests, it missed measured formation enthalpies by 0.07 eV per atom and volumes by 1% on average. Its competing phases and elements may have used any of our builds. Put on one zero, their energies agreed within 0.13 meV per atom in nine of ten, but about one magnetic run in fifty ended in another state."}, "notes": ["A learned potential took the relaxation's first steps, and DFT finished it. No distortion of lower symmetry was looked for, except any that an order of spins or orbitals brings, so the crystal may be unstable against one.", "The hull is built from a list of measured and predicted phases of these elements, in the same method. Most of those were relaxed by a learned potential and then loosely by DFT, which in a few left the potential's cell as it was.", "In our tests the cohesive energies of 22 transition metals missed by 0.4 eV per atom on average, and a compound carries its elements' errors in proportion.", "A label such as Cd1 counts that element's sites, in the structure's order.", "The formation energy is relative to fcc Ag, hcp Cd, black P (measured enthalpies usually start from red P or else from white P, which lies higher) and O₂ molecules.", "Our list of phases has no other structure of this formula, so none was compared.", "r²SCAN puts Cu's and Ag's filled d levels too high, so such a compound's gap is typically 0.8 to 1.5 eV too narrow, and can close."], "structure": {"cell": {"a": 5.698, "b": 7.245, "c": 7.72, "alpha": 76.38, "beta": 82.68, "gamma": 67.44}, "sites": [["Ag", "2i", 0.4201, 0.9913, 0.3405], ["Cd", "1a", 0, 0, 0], ["Cd", "2i", 0.1875, 0.5404, 0.3066], ["P", "2i", 0.1953, 0.7244, 0.6664], ["P", "2i", 0.3495, 0.322, 0.9282], ["O", "2i", 0.0384, 0.6603, 0.5619], ["O", "2i", 0.0559, 0.9259, 0.7231], ["O", "2i", 0.1831, 0.2395, 0.8511], ["O", "2i", 0.2524, 0.5631, 0.8552], ["O", "2i", 0.321, 0.2972, 0.1281], ["O", "2i", 0.3713, 0.7624, 0.1397], ["O", "2i", 0.4508, 0.7056, 0.5671]], "relaxed_in": "r²SCAN", "before_relaxation": {"source": "a guess, made by putting other elements into another crystal's structure, and relaxing or resizing it with learned potentials", "space_group": "P-1", "cell": {"a": 5.695, "b": 7.238, "c": 7.721, "alpha": 76.49, "beta": 82.63, "gamma": 67.57}, "sites": [["Ag", "2i", 0.4134, 0.9925, 0.3429], ["Cd", "1a", 0, 0, 0], ["Cd", "2i", 0.1858, 0.5406, 0.3049], ["P", "2i", 0.198, 0.723, 0.6671], ["P", "2i", 0.3501, 0.3203, 0.9279], ["O", "2i", 0.0388, 0.6607, 0.5625], ["O", "2i", 0.0616, 0.9251, 0.7238], ["O", "2i", 0.1831, 0.2388, 0.85], ["O", "2i", 0.2537, 0.5618, 0.8558], ["O", "2i", 0.3204, 0.2951, 0.1278], ["O", "2i", 0.3702, 0.7631, 0.1401], ["O", "2i", 0.4535, 0.703, 0.5671]]}}, "values": {"formation_energy_eV_per_atom": -1.929, "energy_above_hull_meV_per_atom": 0, "cohesive_energy_eV_per_atom": 4.64, "band_gap_eV": 2.4, "gap_is_direct": false, "least_direct_gap_eV": 2.57, "density_g_per_cm3": 5.23, "volume_Å3_per_atom": 12.43, "magnetic_order": "none", "dimensions_of_bonding": 3, "is_polar": false, "nearest_neighbours_Å": {"P–O": 1.51, "Cd–O": 2.27, "Ag–O": 2.34}, "neighbours": {"Ag": "6 O (2 at 2.34 and 4 at 2.63 to 2.83 Å, the nearest two 171° apart) and 1 Ag at 2.78 Å [1 more O at 3.02 Å]", "Cd1 and Cd2": "6 O at 2.27 to 2.38 Å [CdO₆ octahedron, angles 75 to 105°]", "P1 and P2": "4 O at 1.51 to 1.62 Å", "O1": "1 P at 1.53 Å and 2 Cd at 2.27 and 2.28 Å", "O2": "1 P at 1.51 Å, 1 Cd at 2.28 Å (P–O–Cd 129°) and 1 Ag at 2.63 Å", "O3 and O6": "1 P at 1.53 to 1.54 Å, 2 Cd at 2.31 to 2.38 Å and 1 Ag at 2.63 to 2.74 Å", "O4": "2 P at 1.60 and 1.62 Å (139° apart)", "O5": "1 P at 1.51 Å, 1 Cd at 2.33 Å and 1 Ag at 2.34 Å", "O7": "1 P at 1.53 Å, 1 Cd at 2.29 Å and 2 Ag at 2.34 and 2.83 Å"}, "shortest_distances_of_other_pairs_Å": {"Cd–Cd": 3.47, "Ag–Cd": 3.63}, "lowest_mixture_of_other_formulas": [{"formula": "Cd2P2O7", "space_group": "P-1", "share_of_atoms": 0.638, "formation_energy_eV_per_atom": -2.128, "structure_is_from": "the Materials Project"}, {"formula": "Ag3PO4", "space_group": "C2/c", "share_of_atoms": 0.232, "formation_energy_eV_per_atom": -1.234, "structure_is_by_analogy": true}, {"formula": "CdP2O6", "space_group": "Pbca", "share_of_atoms": 0.13, "formation_energy_eV_per_atom": -2.176, "structure_is_from": "the Materials Project"}], "energy_above_that_mixture_meV_per_atom": -2}, "notes_on_the_results": {"notes": ["Through its 6 O, Ag shares edges with 1 Ag, 2 Cd and 1 P, and corners with 4 Cd and 4 P. Through its 6 O, Cd1 shares edges with 2 Ag and 2 Cd, and corners with 2 Ag and 6 P. Through its 6 O, Cd2 shares edges with 1 Ag and 2 Cd, and corners with 3 Ag and 6 P. Through its 4 O, P1 shares corners with 3 Ag, 4 Cd and 1 P (P–O–P 139°). Through its 4 O, P2 shares an edge with 1 Ag, and corners with 1 Ag, 5 Cd and 1 P (P–O–P 139°).", "The Ag₃PO₄ in the mixture lies 12 meV per atom below a measured form, which is in space group P-43n (COD 1007043).", "The relaxed crystal is itself among the listed phases, one built by analogy with a form of Na₂Cd₃P₄O₁₄.", "No moments survive from a start with parallel spins.", "The band gap is indirect, from the zone-boundary point k = (0, 0, 0.5) to Γ. The least direct gap lies at Γ. Here k is in the reciprocal axes of the conventional cell."]}, "run_times": {"relaxation_and_ground_state": ["The learned potential PET-MAD, first guess at the structure, which DFT may not use (23 atoms): 14 s on 4 vCPUs (AMD EPYC).", "r²SCAN single point, 2 runs (23 atoms): 17 s (40 k-points, spin-polarised) and 18 s (140 k-points) on 16 vCPUs.", "r²SCAN relaxation (23 atoms, 40 k-points, 5 steps): 20 s on 16 vCPUs (Intel Xeon).", "r²SCAN single point with band energies, 2 runs (23 atoms, 40 k-points): 9 s (bands at 29 k-points) and 25 s (bands at 154 k-points) on 16 vCPUs (Intel Xeon).", "Together these used 25 vCPU-minutes."]}}